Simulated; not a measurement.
{"formula": "C16H18O3", "space_group": "P2_1", "property": "electric field gradients and quadrupole couplings", "method": {"name": "r²SCAN+rVV10", "program": "dft", "known_error": "In our tests on 74 crystals, 83 quadrupole couplings of various elements lay typically 10% from the measured ones, and within 25% four times in five, though small ones can be far off."}, "notes": ["The gradients are for atoms at rest. Vzz is the tensor's principal value of largest size. A coupling is the size of eQVzz/h, for the isotope's tabulated quadrupole moment Q (Stone, IAEA, INDC(NDS)-0833, 2021). A site's number counts its element's sites in the structure's order.", "Our tests had no ²H. Where water or a CH₃, NH₃ or NH₄ group turns, a measured coupling is an average, and can be far smaller.", "The remaining notes are on the crystal's structure and ground state.", "In a crystal of molecules, the gap in r²SCAN+rVV10 was typically 35 to 45% narrower than by G₀W₀ in our tests."], "caution": "Some of these results are doubtful; see the notes after them.", "structure": {"cell": {"a": 8.648, "b": 5.01, "c": 14.232, "beta": 104.68}, "sites": [["C", "2a", 0.0095, 0, 0.1743], ["C", "2a", 0.0285, 0.1694, 0.706], ["C", "2a", 0.058, 0.6496, 0.9142], ["C", "2a", 0.0828, 0.2999, 0.7949], ["C", "2a", 0.1244, 0.9596, 0.6705], ["C", "2a", 0.1237, 0.7423, 0.3512], ["C", "2a", 0.1631, 0.0684, 0.2303], ["C", "2a", 0.1919, 0.5713, 0.9783], ["C", "2a", 0.191, 0.4374, 0.5093], ["C", "2a", 0.2149, 0.9377, 0.3191], ["C", "2a", 0.2219, 0.6524, 0.4439], ["C", "2a", 0.2523, 0.2545, 0.8558], ["C", "2a", 0.2709, 0.3156, 0.964], ["C", "2a", 0.3584, 0.7973, 0.4599], ["C", "2a", 0.3666, 0.4247, 0.8144], ["C", "2a", 0.3865, 0.3677, 0.2514], ["H", "2a", -0.0042, 0.8284, 0.9269], ["H", "2a", 0.091, 0.7589, 0.6887], ["H", "2a", 0.1054, 0.9689, 0.592], ["H", "2a", 0.0932, 0.4862, 0.5422], ["H", "2a", 0.1602, 0.2499, 0.4697], ["H", "2a", 0.2143, 0.1532, 0.9955], ["H", "2a", 0.2523, 0.9811, 0.7022], ["H", "2a", 0.241, 0.6829, 0.0446], ["H", "2a", 0.2832, 0.044, 0.8517], ["H", "2a", 0.2976, 0.4028, 0.5683], ["H", "2a", 0.3602, 0.4686, 0.3134], ["H", "2a", 0.3432, 0.6363, 0.8225], ["H", "2a", 0.3495, 0.3839, 0.7371], ["H", "2a", 0.4253, 0.5108, 0.2047], ["H", "2a", 0.4646, 0.7993, 0.5193], ["H", "2a", 0.4799, 0.2196, 0.2766], ["H", "2a", 0.4915, 0.3879, 0.8516], ["H", "2a", 0.4839, 0.1571, 0.0085], ["O", "2a", 0.2456, 0.2487, 0.1916], ["O", "2a", 0.3593, 0.971, 0.3857], ["O", "2a", 0.4357, 0.3306, 0.0158]], "relaxed_in": "r²SCAN+rVV10", "starting_structure": "a measured one from the Crystallography Open Database"}, "values": {"sites": {"C1": {"Vzz_1e21_V_per_m2": 1.57, "asymmetry": 0.31}, "C2": {"Vzz_1e21_V_per_m2": 1.74, "asymmetry": 0.44}, "C3": {"Vzz_1e21_V_per_m2": 2.83, "asymmetry": 0.55}, "C4": {"Vzz_1e21_V_per_m2": 2.14, "asymmetry": 0.32}, "C5": {"Vzz_1e21_V_per_m2": 0.75, "asymmetry": 0.19}, "C6": {"Vzz_1e21_V_per_m2": 1.78, "asymmetry": 0.54}, "C7": {"Vzz_1e21_V_per_m2": -2.82, "asymmetry": 0.53}, "C8": {"Vzz_1e21_V_per_m2": 2.45, "asymmetry": 0.69}, "C9": {"Vzz_1e21_V_per_m2": 0.87, "asymmetry": 0.08}, "C10": {"Vzz_1e21_V_per_m2": 3.3, "asymmetry": 0.73}, "C11": {"Vzz_1e21_V_per_m2": 1.66, "asymmetry": 0.57}, "C12": {"Vzz_1e21_V_per_m2": -0.68, "asymmetry": 0.33}, "C13": {"Vzz_1e21_V_per_m2": 3.6, "asymmetry": 0.17}, "C14": {"Vzz_1e21_V_per_m2": 3.25, "asymmetry": 1.0}, "C15": {"Vzz_1e21_V_per_m2": 0.63, "asymmetry": 0.24}, "C16": {"Vzz_1e21_V_per_m2": 4.76, "asymmetry": 0.04}, "H1": {"Vzz_1e21_V_per_m2": 2.83, "asymmetry": 0.05, "isotope": "2H", "quadrupole_coupling_size_MHz": 0.196, "highest_NQR_line_MHz": 0.149}, "H2": {"Vzz_1e21_V_per_m2": 2.73, "asymmetry": 0.02, "isotope": "2H", "quadrupole_coupling_size_MHz": 0.189, "highest_NQR_line_MHz": 0.142}, "H3": {"Vzz_1e21_V_per_m2": 2.85, "asymmetry": 0.03, "isotope": "2H", "quadrupole_coupling_size_MHz": 0.197, "highest_NQR_line_MHz": 0.149}, "H4": {"Vzz_1e21_V_per_m2": 2.77, "asymmetry": 0.02, "isotope": "2H", "quadrupole_coupling_size_MHz": 0.192, "highest_NQR_line_MHz": 0.145}, "H5": {"Vzz_1e21_V_per_m2": 2.78, "asymmetry": 0.03, "isotope": "2H", "quadrupole_coupling_size_MHz": 0.192, "highest_NQR_line_MHz": 0.145}, "H6": {"Vzz_1e21_V_per_m2": 2.57, "asymmetry": 0.06, "isotope": "2H", "quadrupole_coupling_size_MHz": 0.177, "highest_NQR_line_MHz": 0.135}, "H7": {"Vzz_1e21_V_per_m2": 2.86, "asymmetry": 0.03, "isotope": "2H", "quadrupole_coupling_size_MHz": 0.198, "highest_NQR_line_MHz": 0.15}, "H8": {"Vzz_1e21_V_per_m2": 2.89, "asymmetry": 0.07, "isotope": "2H", "quadrupole_coupling_size_MHz": 0.2, "highest_NQR_line_MHz": 0.153}, "H9": {"Vzz_1e21_V_per_m2": 2.71, "asymmetry": 0.02, "isotope": "2H", "quadrupole_coupling_size_MHz": 0.188, "highest_NQR_line_MHz": 0.142}, "H10": {"Vzz_1e21_V_per_m2": 2.8, "asymmetry": 0.04, "isotope": "2H", "quadrupole_coupling_size_MHz": 0.194, "highest_NQR_line_MHz": 0.147}, "H11": {"Vzz_1e21_V_per_m2": 2.72, "asymmetry": 0.09, "isotope": "2H", "quadrupole_coupling_size_MHz": 0.188, "highest_NQR_line_MHz": 0.145}, "H12": {"Vzz_1e21_V_per_m2": 2.82, "asymmetry": 0.03, "isotope": "2H", "quadrupole_coupling_size_MHz": 0.195, "highest_NQR_line_MHz": 0.148}, "H13": {"Vzz_1e21_V_per_m2": 2.83, "asymmetry": 0.03, "isotope": "2H", "quadrupole_coupling_size_MHz": 0.196, "highest_NQR_line_MHz": 0.148}, "H14": {"Vzz_1e21_V_per_m2": 2.79, "asymmetry": 0.1, "isotope": "2H", "quadrupole_coupling_size_MHz": 0.193, "highest_NQR_line_MHz": 0.15}, "H15": {"Vzz_1e21_V_per_m2": 2.89, "asymmetry": 0.12, "isotope": "2H", "quadrupole_coupling_size_MHz": 0.2, "highest_NQR_line_MHz": 0.156}, "H16": {"Vzz_1e21_V_per_m2": 2.76, "asymmetry": 0.09, "isotope": "2H", "quadrupole_coupling_size_MHz": 0.191, "highest_NQR_line_MHz": 0.148}, "H17": {"Vzz_1e21_V_per_m2": 2.81, "asymmetry": 0.01, "isotope": "2H", "quadrupole_coupling_size_MHz": 0.195, "highest_NQR_line_MHz": 0.147}, "H18": {"Vzz_1e21_V_per_m2": 3.38, "asymmetry": 0.16, "isotope": "2H", "quadrupole_coupling_size_MHz": 0.233, "highest_NQR_line_MHz": 0.185}, "O1": {"Vzz_1e21_V_per_m2": 18.1, "asymmetry": 0.69, "Vzz_axis": "at 29° to its shortest bond (to C)", "isotope": "17O", "quadrupole_coupling_size_MHz": 11.2, "highest_NQR_line_MHz": 3.12}, "O2": {"Vzz_1e21_V_per_m2": 14.6, "asymmetry": 0.38, "Vzz_axis": "at 36° to its shortest bond (to C)", "isotope": "17O", "quadrupole_coupling_size_MHz": 9.06, "highest_NQR_line_MHz": 2.65}, "O3": {"Vzz_1e21_V_per_m2": -16.7, "asymmetry": 0.84, "Vzz_axis": "at 88° to the line to its nearest atom, an H", "isotope": "17O", "quadrupole_coupling_size_MHz": 10.3, "highest_NQR_line_MHz": 2.8}}}, "ground_state": {"method": "r²SCAN+rVV10", "program": "dft", "energy_above_hull_meV_per_atom": 183, "magnetic_order": "none"}, "notes_on_the_results": {"notes": ["By Löwdin's projections, O1's p orbital along the axis of Vzz holds 1.24 electrons, and the two across it 1.73 each on average; O2's p orbital along the axis of Vzz holds 1.28 electrons, and the two across it 1.69 each on average; O3's p orbital along the axis of Vzz holds 1.92 electrons, and the two across it 1.49 each on average. These counts move charge from anions to cations, so they compare only between sites with like neighbours, and to about 0.03 electron. In our tests such counts followed large changes of a gradient, but not always those of about 10%.", "Where the asymmetry is near 1, Vzz's sign and axis say little.", "The remaining notes are on the crystal's structure and ground state.", "Its volume ends 5% smaller than in the measured structure from which it began. The calculation leaves out thermal and zero-point expansion."]}, "run_times": {"this_property": ["r²SCAN+rVV10 single point with electric field gradients (74 atoms, 60 k-points): 35 s on 16 vCPUs (AMD EPYC).", "r²SCAN+rVV10 single point (74 atoms, 60 k-points): 42 s on 16 vCPUs (AMD EPYC).", "Together these used 21 vCPU-minutes."]}}